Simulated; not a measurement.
{"formula": "Rh2NiGa", "space_group": "P4/mmm", "property": "relaxed structure and formation energy", "method": {"name": "r²SCAN", "program": "dft", "known_error": "On magnetic metals in our tests, it missed measured formation enthalpies by 0.08 eV per atom and volumes by 2% on average. Its competing phases and elements may have used any of our builds. Put on one zero, their energies agreed within 0.13 meV per atom in nine of ten, but about one magnetic run in fifty ended in another state."}, "notes": ["A learned potential took the relaxation's first steps, and DFT finished it. No distortion of lower symmetry was looked for, except any that an order of spins or orbitals brings, so the crystal may be unstable against one.", "The hull is built from a list of measured and predicted phases of these elements, in the same method. Most of those were relaxed by a learned potential and then loosely by DFT, which in a few left the potential's cell as it was.", "In our tests the cohesive energies of 22 transition metals missed by 0.4 eV per atom on average, and a compound carries its elements' errors in proportion.", "The states at the Fermi level are averaged over about 0.1 eV.", "The formation energy is relative to fcc Rh, ferromagnetic fcc Ni and α-Ga.", "r²SCAN can give a metal moments that are too large, or that the real one lacks, and can choose the wrong order."], "caution": "Some of these results are doubtful; see the notes after them.", "structure": {"cell": {"a": 4.177, "c": 2.975}, "sites": [["Rh", "2e", 0, 0.5, 0.5], ["Ni", "1a", 0, 0, 0], ["Ga", "1c", 0.5, 0.5, 0]], "relaxed_in": "r²SCAN", "before_relaxation": {"source": "a calculated one from the Open Quantum Materials Database", "space_group": "P4/mmm", "cell": {"a": 4.132, "c": 3.105}, "sites": [["Rh", "2e", 0, 0.5, 0.5], ["Ni", "1a", 0, 0, 0], ["Ga", "1c", 0.5, 0.5, 0]]}}, "values": {"formation_energy_eV_per_atom": -0.386, "energy_above_hull_meV_per_atom": 23, "cohesive_energy_eV_per_atom": 4.98, "band_gap_eV": 0.0, "states_at_fermi_level_per_eV_per_atom": 0.49, "unenhanced_sommerfeld_coefficient_mJ_per_K2_per_mol_of_atoms": 1.16, "density_g_per_cm3": 10.7, "volume_Å3_per_atom": 12.97, "magnetic_order": "ferromagnetic", "kind_of_order_is_decided_in_this_method": false, "net_moment_μB_per_formula_unit": 1.87, "dimensions_of_bonding": 3, "is_polar": false, "nearest_neighbours_Å": {"Rh–Ga": 2.56, "Rh–Ni": 2.56}, "neighbours": {"Rh": "4 Ni at 2.56 Å, 4 Ga at 2.56 Å and 6 Rh (4 at 2.95 and 2 at 2.97 Å)", "Ni": "8 Rh at 2.56 Å, 4 Ga at 2.95 Å and 2 Ni at 2.97 Å", "Ga": "8 Rh at 2.56 Å, 4 Ni at 2.95 Å and 2 Ga at 2.97 Å"}, "lowest_mixture_of_other_formulas": [{"formula": "NiRh3Ga2", "space_group": "P-3m1", "share_of_atoms": 0.75, "formation_energy_eV_per_atom": -0.539, "structure_is_by_analogy": true}, {"formula": "Ni4Rh", "space_group": "I4/m", "share_of_atoms": 0.156, "formation_energy_eV_per_atom": -0.002, "structure_is_from": "Alexandria"}, {"formula": "Rh", "share_of_atoms": 0.094}], "energy_above_that_mixture_meV_per_atom": 19}, "notes_on_the_results": {"notes": ["The crystal lies 23 meV per atom above another structure of this formula, one from the Materials Project in space group Fm-3m. That structure has a formation energy of −0.409 eV per atom and 13.0 Å³ per atom, and is listed with 4 atoms in its primitive cell. On its own mesh of k-points, that structure's gap is zero in r²SCAN.", "The magnetic order is undecided, since the lowest states are too close to rank with confidence."]}, "run_times": {"relaxation_and_ground_state": ["The learned potential PET-OMat, first guess at the structure, which DFT may not use (4 atoms): 13 s on 4 vCPUs (AMD EPYC).", "r²SCAN single point, 13 runs: from 6 s (4 atoms, 160 k-points, spin-polarised) to 19 s (8 atoms, 288 k-points, spin-polarised, light settings) on 4 vCPUs (AMD EPYC), summing to 2.8 min.", "r²SCAN single point, 2 runs (spin-polarised): 11 s (16 atoms, 180 k-points, light settings) and 15 s (8 atoms, 1,920 k-points) on 16 vCPUs (AMD EPYC).", "r²SCAN relaxation (4 atoms, 700 k-points, spin-polarised, 5 steps): 16 s on 4 vCPUs (AMD EPYC).", "r²SCAN relaxation, 3 runs (spin-polarised): from 16 s (4 atoms, 3,872 k-points, 4 steps) to 22 s (8 atoms, 1,920 k-points, 5 steps) on 16 vCPUs (AMD EPYC), summing to 59 s.", "r²SCAN single point with band energies (4 atoms, 3,840 k-points, bands at 354 k-points, spin-polarised): 13 s on 16 vCPUs (AMD EPYC).", "Together these used 39 vCPU-minutes."]}}